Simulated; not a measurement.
{"formula": "Sr2ZnRhO6", "space_group": "Fm-3m", "property": "magnetic ground state among collinear orders", "method": {"name": "r²SCAN", "program": "dft", "known_error": "On insulators without a U in our tests, it told rightly whether a magnet has a net moment or is an antiferromagnet in 124 of 135, missed measured ordered moments by 0.4 μB on average, and gave an order to 9 of 22 that really have none. Its competing phases and elements may have used any of our builds. Put on one zero, their energies agreed within 0.13 meV per atom in nine of ten, but about one magnetic run in fifty ended in another state."}, "notes": ["The moments are spins alone, and a site's is that within a sphere whose radius is about 0.4 of its atom's shortest bond. That holds only a third to three quarters of a 4d or 5d ion's spin."], "caution": "Some of these results are doubtful; see the notes after them.", "structure": {"cell": {"a": 7.885}, "sites": [["Sr", "8c", 0.25, 0.25, 0.25], ["Zn", "4a", 0, 0, 0], ["Rh", "4b", 0.5, 0.5, 0.5], ["O", "24e", 0.257, 0, 0]], "relaxed_in": "r²SCAN", "starting_structure": "a calculated one from the Open Quantum Materials Database"}, "values": {"magnetic_order": "antiferromagnetic", "kind_of_order_is_decided_in_this_method": true, "net_moment_μB_per_formula_unit": 0.0, "site_moments_μB": {"Rh": [1.25, -1.25], "O": [0.17, -0.17]}, "list_of_orders": [{"order": "the ground state's order (spins opposed in 2/3 of the Rh–Rh pairs at 5.58 Å)", "energy_meV_per_magnetic_atom": -54}, {"order": "spins opposed in half of the Rh–Rh pairs at 5.58 Å", "energy_meV_per_magnetic_atom": -41}, {"order": "parallel spins", "energy_meV_per_magnetic_atom": 0}, {"order": "no moments", "energy_meV_per_magnetic_atom": 439}]}, "ground_state": {"method": "r²SCAN", "program": "dft", "energy_above_hull_meV_per_atom": 0}, "notes_on_the_results": {"notes": ["By their coarse meshes of k-points, the list's energies can be several meV off.", "Spins are opposed in 2/3 of the Rh–Rh pairs at 5.58 Å and in none at 7.88 Å. The spins form alternating (100) layers, 3.9 Å apart.", "This is the lowest state found from four collinear starts. The list's distances and energies, per Rh, are from rougher runs with fewer k-points, on the structure relaxed from parallel spins. With the full k-points, and relaxed only where that promised a gain, this state lies 53 meV per Rh below parallel spins. Relaxing this order promised next to no gain, so its structure is the one to which the parallel start relaxed.", "Without a U, the gap in r²SCAN of a compound with moments on an open d shell can be several times too narrow.", "The ground state leaves out spin–orbit coupling, which is strong on Rh, and can change or remove the moments, and with them the order and any gap."]}}